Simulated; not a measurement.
{"formula": "LaIrPtP2", "space_group": "P4/nmm", "property": "optical response and colour of a metal", "method": {"name": "r²SCAN", "program": "dft", "known_error": "In our tests on 21 metals, its reflectance near 633 nm missed the measured one by 4 percentage points in the median, but by 19 to 28 in copper, TiN and AuAl₂, and in an earlier test by 38 in VN."}, "notes": ["The spectrum is that of independent particles, without local fields or spin–orbit coupling. The free electrons' damping isn't calculated, but taken as 0.1 eV. The transitions between bands are smeared by 0.1 eV, and their lifetimes, which would smooth peaks and dips, are left out.", "A reflectance is a flat surface's at normal incidence, and the colour is that of its mirror reflection in daylight. They and ε are means over polarisations. The film is free-standing and has that mean ε, and the sunlight is AM1.5G. The sphere is far smaller than the wavelength, and a value for a range is a mean over photon energy. The dip is the lowest clear local minimum from 390 to 750 nm, and its place is only rough.", "r²SCAN misplaces the f levels of La, so the transitions from or to them are unreliable.", "The lowest plasmon is taken as the first energy at which ε₁ rises through zero with an ε₂ under 2, or under 5 if that zero is sharp. The strongest peak of energy loss can lie far higher. Over 8 eV ε₁ often grazes zero, so the plasmon can be many eV wide, and another zero could have counted. Its energy hasn't been tested against measurement."], "structure": {"origin_choice": 2, "cell": {"a": 4.296, "c": 9.504}, "sites": [["La", "2c", 0.25, 0.25, 0.2563], ["Ir", "2c", 0.25, 0.25, 0.6074], ["Pt", "2a", 0.75, 0.25, 0], ["P", "2b", 0.75, 0.25, 0.5], ["P", "2c", 0.25, 0.25, 0.8588]], "relaxed_in": "r²SCAN", "starting_structure": "a calculated one from the Open Quantum Materials Database"}, "values": {"unscreened_plasma_energy_of_free_electrons_eV": 4.32, "least_unscreened_plasma_energy_over_polarisations_eV": 2.96, "polarisation_of_plasmon_and_onset": "across c", "lowest_plasmon_eV": 17.73, "interband_onset_eV": null, "reflectance_percent": {"450 nm": 36, "550 nm": 38, "633 nm": 40, "650 nm": 41}, "permittivity_at_633_nm": {"ε1": 3.1, "ε2": 11}, "dip_in_reflectance": {"wavelength_nm": 460, "reflectance_percent": 36}, "interband_ε2": {"0.5 eV": 48, "0.75 eV": 31, "1 eV": 20, "1.25 eV": 14, "1.5 eV": 13, "2 eV": 11, "3 eV": 11, "5 eV": 9.4}, "colour_CIELAB": {"L*": 68, "a*": 1, "b*": 2, "C*": 2}, "sunlight_absorbed_by_an_opaque_piece_percent": 50, "daylight_through_a_10_nm_film_percent": 38, "width_of_hyperbolic_range_eV": 0.0, "absorption_of_a_small_sphere_in_water_um2_per_um3": {"400 to 700 nm": 15, "700 to 1350 nm": 9.2}, "mean_interband_ε2_from_800_to_2500_nm": 23}, "ground_state": {"method": "r²SCAN", "program": "dft", "energy_above_hull_meV_per_atom": 60, "magnetic_order": "none"}, "notes_on_the_results": {"notes": ["The free electrons' plasma energy is 4.32 eV (4.9 across c and 3.0 along c). The plasmon is given for light polarised across c, where the crystal conducts best. That polarisation's ε₁ first rises through zero at 1.59 eV, but with an ε₂ of 11 that is too damped to count as a plasmon. The lowest zero that is sharp, or has little loss, is the plasmon at 17.73 eV.", "Up to 8 eV, the mean ε₂ of the transitions between bands has a local peak of 13 at 3.3 eV. For light polarised across c, the ε₂ of the transitions between bands is already over 1 at 0.3 eV, the lowest energy that is looked at, so no onset is given. A clear window, in which it stays under 1 just above the plasmon, is looked for only where the plasmon lies under 5 eV.", "At 633 nm, depending on the polarisation, it reflects 39% across c and 42% along c, a contrast of 2 points by the unrounded values.", "The absorption of a small sphere of it in water has no strong, clear peak between 0.5 and 5 eV, but rises to 41 μm² per μm³ by 5 eV. The sphere's plasmon needs ε₁ near −3.5 and a small ε₂.", "From 7.40 eV to 7.66 eV, ε₁ is negative for one polarisation and positive for another, and that is the widest of several such stretches. But to count as hyperbolic it has to be larger in size than ε₂ in both, and no such range is 0.05 eV wide. Within that stretch it comes nearest at 7.54 eV, where ε is 1.5 + 11i across c and −1.4 + 10i along c."]}, "run_times": {"this_property": ["r²SCAN single point with independent-particle optics (10 atoms, 384 k-points, 192-point k-mesh for the optics, 154 bands, k·p interpolation between the k-points): 84 s on 4 vCPUs (AMD EPYC)."]}}